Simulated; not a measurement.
{"formula": "Zn2V3O8", "space_group": "C2/m", "property": "orbital make-up of the electronic states", "method": {"name": "r²SCAN+U (U = 1 eV on V), with Löwdin's projections of the states", "program": "our DFT code", "known_error": "In our tests on eleven compounds of Cr to Ni, VASP's U, which acts on other orbitals than our DFT code's, gave the d states 1 to 9 points more of the valence edge, in one made the lowest empty state another band's, and moved the d states' centre up by up to 0.4 eV and the anion's p down by up to 0.6 in the five where those were compared, while another choice of orbitals often changes a share by 10 to 60% of itself."}, "notes": ["Our DFT code projects the states on free atoms' orbitals, made orthogonal by Löwdin's method, and our own script averages over energy, so counts and shares are approximate.", "A shell's centre is the mean energy of the middle 80% of its filled states, over all its element's atoms, and its marks are the means around their 10% and 90% points. Its count includes its share of the bonds, so a formally empty shell has one too.", "What a shell has below the lowest energy that is counted, as in the 2s bands of N, O and F, is left out, so its count can be short.", "In our tests against measurement (in arXiv:1505.05245 and arXiv:2007.11150), r²SCAN put the d states of Zn and Cd 1.6 to 3.2 eV too high.", "Energies are from the valence-band top, and states are counted down to −12 eV, or −17 for Zn 3d. A shell may have gaps between its marks, so its centre is a mean and needn't be a level. Weight in a distant band can pull a mark far out, and the centre too.", "The U lowers the filled states of the shell that it acts on and raises the empty ones, so these figures depend on its size.", "The shares of the highest filled and the lowest empty state are means over any states that are degenerate with them. Those within 0.3 eV can differ, since a flatter band nearby can outweigh that state.", "The rest of the states lies in shells that aren't named, such as most elements' outer s, or in no orbital, as between the atoms. Most metals' empty p shells aren't projected on, so their neighbours' counts and shares take in part of that weight.", "The remaining notes are on the crystal's structure and ground state.", "r²SCAN+U can choose the wrong magnetic order, or give one to a crystal that really has none.", "A U can give moments to a compound with one d electron that really has none, as it does the metal SrVO₃, and VO₂, whose ions really pair."], "caution": "The crystal's structure or ground state is in some doubt; see the notes after the results.", "structure": {"cell": {"a": 9.859, "b": 5.848, "c": 4.905, "beta": 102.15}, "sites": [["Zn", "4i", 0.2892, 0, 0.9081], ["V", "2a", 0, 0, 0], ["V", "4h", 0, 0.2655, 0.5], ["O", "4i", 0.0997, 0, 0.356], ["O", "4i", 0.3948, 0, 0.6152], ["O", "8j", 0.1189, 0.2281, 0.8552]], "relaxed_in": "r²SCAN+U (U = 1 eV on V)", "starting_structure": "a calculated one from the Alexandria database"}, "values": {"filled_shells": {"Zn 3d": {"electrons_per_atom": 9.9, "centre_eV": -5.45, "lower_mark_eV": -6.5, "upper_mark_eV": -3.4}, "V 3d": {"electrons_per_atom": 2.9, "centre_eV": -3.55, "lower_mark_eV": -6.3, "upper_mark_eV": -0.2}, "O 2p": {"electrons_per_atom": 5.0, "centre_eV": -3.92, "lower_mark_eV": -6.4, "upper_mark_eV": -1.8}}, "shares_within_0.3_eV_of_the_valence_band_top_percent": {"V 3d": 72, "O 2p": 24, "Zn 3d": 1, "the rest": 3}, "shares_within_0.3_eV_of_the_conduction_band_bottom_percent": {"V 3d": 77, "O 2p": 20, "the rest": 3}, "shares_of_the_highest_filled_state_percent": {"V 3d": 64, "O 2p": 32, "Zn 3d": 1, "the rest": 3}, "shares_of_the_lowest_empty_state_percent": {"V 3d": 78, "O 2p": 18, "the rest": 4}}, "ground_state": {"method": "r²SCAN+U", "program": "our DFT code", "energy_above_hull_meV_per_atom": 46, "magnetic_order": "antiferromagnetic"}, "notes_on_the_results": {"notes": ["The remaining notes are on the crystal's structure and ground state.", "Another structure of this formula, one from the Materials Project in space group P31c, lies 18 meV per atom below the crystal.", "The electrons with a U may settle in several states, and this is the lowest that a search found in this cell."]}, "run_times": {"this_property": ["Our DFT code, r²SCAN+U single point with density of states (26 atoms, 90 k-points, 720-point k-mesh for the density of states, spin-polarised): 3.2 min on 16 vCPUs (AMD EPYC)."]}}